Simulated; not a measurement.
{"material": "amorphous Al₀.₅Si₀.₅O₁.₂₇N₀.₃₂ on 4H-SiC", "family": "amorphous insulators on GaN and silicon carbide", "design": {"channel": "4H-SiC", "host": "Al", "guest": "Si", "share": 0.5, "nitrogen": 0.2}, "what": "one cell of amorphous Al₀.₅Si₀.₅O₁.₂₇N₀.₃₂", "formula": "Al24N16O60Si24", "method": "Quenched from the melt with the learned potential PET-MAD, which also gave the vibrations, and relaxed with its cell in r²SCAN (our DFT code). The gap with vibrations is from one snapshot, so its difference from the gap at rest is noisy. A gap is at Γ. It passes over one filled level for every 20 anions, and up to as many empty ones that are spread over fewer than ten atoms. The optical permittivity is from r²SCAN in VASP.", "check_against_measurements": {"summary": "Barriers for holes were compared with 18 photoemission values from three groups, mostly of simple oxides on GaN. A change of insulator within one group's values was 0.63 eV off, against 1.03 eV for predicting no change, but among the metal oxides alone it was hardly better than predicting no change. Barriers for electrons failed the same check (1.6 eV off, no better than no change), and oxynitrides, the interface's own dipole and the other properties are unchecked.", "properties": {"barrier for holes": {"bar": "missed, with an error in a change of 0.63 eV, where 0.5 was allowed and predicting no change gives 1.03", "least_change_taken_as_resolved": "0.65 eV"}}, "failed": {"barrier for electrons": "an error in a change of 1.63 eV, against a bar of 0.50 and 1.60 for predicting no change"}}, "known_limit": "Against 12 measured cases on GaN and SiC, ten of this method's conduction edges were within about 0.8 eV, as often high as low. MgO's was about 3 eV too low, and that of an oxide of Al and Ti 1.5 eV too high. So a change in the barrier for electrons between insulators was no better than predicting none.", "caveats": ["By our own rule, a cell is partly crystallised if its cations' strongest Bragg peak is over half a perfect crystal's. Glassy ones have 0.15 to 0.4 of it, and some lie between.", "The hybrid's gaps of these glasses can miss those of real films by about 2 eV either way. Silica's is 9.9 eV against a measured 8.9 (Afanas'ev and Stesmans, 2000), and MgO's barriers on GaN are 2.3 eV for holes and 0.1 for electrons, against a measured 1.2 and 2.8 (Supardan and colleagues, 2019)."], "quench_ps": 13.8, "partly_crystallised": false, "density_g_cm3": 2.526, "optical_permittivity_zz": 2.595, "gap_ev": {"r2scan": 4.261, "hse06": 5.235, "dielectric_dependent_pbe0": 7.228, "dielectric_dependent_pbe0_with_vibrations": 7.142}, "cations": {"Al": {"anions_around": 4.125, "median_bond_angstrom": 1.825}, "Si": {"anions_around": 4.0, "median_bond_angstrom": 1.648}}, "largest_force_left_ev_angstrom": 0.04, "structure_from_learned_potential": {"lattice_angstrom": [[11.797, 0.0, 0.0], [0.0, 11.797, 0.0], [0.0, 0.0, 11.797]], "sites_fractional": [["Al", 0.8577, 0.5704, 0.3468], ["O", 0.6814, 0.1862, 0.2607], ["O", 0.2415, 0.9167, 0.4807], ["O", 0.9276, 0.9941, 0.9546], ["Si", 0.6374, 0.3598, 0.5953], ["Al", 0.3435, 0.364, 0.7494], ["O", 0.0626, 0.1097, 0.6069], ["Si", 0.7707, 0.4803, 0.0049], ["Si", 0.9824, 0.3311, 0.0889], ["Si", 0.2229, 0.7967, 0.1914], ["Si", 0.4341, 0.1412, 0.0712], ["O", 0.6171, 0.7043, 0.4723], ["O", 0.0767, 0.4915, 0.5583], ["O", 0.6576, 0.437, 0.0653], ["O", 0.3211, 0.397, 0.2779], ["Al", 0.8028, 0.1567, 0.6967], ["Si", 0.8671, 0.9568, 0.0696], ["O", 0.147, 0.7542, 0.0881], ["Al", 0.4433, 0.9313, 0.2227], ["Si", 0.4597, 0.7104, 0.1176], ["N", 0.1261, 0.7117, 0.4849], ["Si", 0.1439, 0.4455, 0.9254], ["O", 0.4082, 0.5061, 0.8031], ["N", 0.363, 0.8131, 0.1647], ["O", 0.5332, 0.0859, 0.7623], ["O", 0.1024, 0.3738, 0.0377], ["O", 0.7121, 0.2607, 0.6548], ["Si", 0.1663, 0.6978, 0.9629], ["O", 0.2376, 0.3719, 0.8552], ["O", 0.0295, 0.4731, 0.8564], ["O", 0.2715, 0.5784, 0.543], ["O", 0.4372, 0.5181, 0.4102], ["O", 0.7026, 0.4799, 0.6299], ["Si", 0.7597, 0.5785, 0.7711], ["O", 0.9443, 0.9774, 0.1784], ["O", 0.0894, 0.3111, 0.6748], ["O", 0.85, 0.6747, 0.835], ["N", 0.5894, 0.7837, 0.1202], ["O", 0.9827, 0.3316, 0.2248], ["Al", 0.4016, 0.2651, 0.5435], ["Si", 0.4052, 0.0867, 0.7073], ["N", 0.4076, 0.1113, 0.5678], ["N", 0.5537, 0.2237, 0.0502], ["Si", 0.4865, 0.0874, 0.4492], ["Al", 0.9797, 0.0108, 0.5362], ["Al", 0.7128, 0.9692, 0.5427], ["O", 0.4508, 0.7681, 0.7804], ["Al", 0.0632, 0.6874, 0.3437], ["Al", 0.9892, 0.5996, 0.7936], ["Si", 0.0581, 0.1866, 0.7145], ["O", 0.0013, 0.0029, 0.3906], ["O", 0.7915, 0.6151, 0.049], ["O", 0.4716, 0.8592, 0.5648], ["N", 0.3938, 0.7504, 0.4126], ["O", 0.0381, 0.8895, 0.5958], ["Al", 0.6123, 0.2845, 0.3424], ["O", 0.6157, 0.9111, 0.8908], ["O", 0.4674, 0.6203, 0.6036], ["Si", 0.0207, 0.9247, 0.2826], ["Al", 0.9734, 0.1288, 0.9144], ["O", 0.8794, 0.5487, 0.6922], ["N", 0.7599, 0.6746, 0.2885], ["O", 0.4413, 0.6552, 0.9945], ["O", 0.3504, 0.2083, 0.7649], ["Al", 0.3689, 0.5309, 0.9525], ["Al", 0.004, 0.3959, 0.3531], ["O", 0.9784, 0.7949, 0.2987], ["Al", 0.2664, 0.1137, 0.8586], ["Al", 0.5973, 0.8019, 0.7773], ["N", 0.2859, 0.3659, 0.5865], ["O", 0.0035, 0.5547, 0.3137], ["O", 0.7645, 0.8621, 0.4561], ["O", 0.6602, 0.9155, 0.6882], ["Si", 0.4337, 0.4868, 0.2788], ["O", 0.6174, 0.063, 0.4819], ["Si", 0.4013, 0.2829, 0.2731], ["O", 0.2472, 0.7939, 0.6538], ["Al", 0.2716, 0.6676, 0.4196], ["Al", 0.7281, 0.7182, 0.1475], ["N", 0.5223, 0.3723, 0.2342], ["Si", 0.5424, 0.3641, 0.083], ["Si", 0.4911, 0.7267, 0.5153], ["O", 0.7332, 0.0074, 0.0814], ["O", 0.6607, 0.3527, 0.4593], ["Al", 0.6437, 0.1255, 0.1365], ["O", 0.9534, 0.2099, 0.0317], ["Al", 0.3991, 0.4867, 0.5521], ["Al", 0.8313, 0.5083, 0.558], ["O", 0.754, 0.4794, 0.8695], ["Al", 0.6061, 0.9173, 0.0435], ["N", 0.3207, 0.9948, 0.7745], ["Al", 0.4897, 0.6207, 0.7526], ["O", 0.3321, 0.1211, 0.9869], ["O", 0.8724, 0.439, 0.4276], ["O", 0.8351, 0.0504, 0.5879], ["O", 0.8335, 0.8178, 0.062], ["Si", 0.64, 0.0114, 0.7916], ["O", 0.2045, 0.6867, 0.2832], ["O", 0.4506, 0.5995, 0.205], ["Si", 0.1426, 0.3667, 0.5593], ["O", 0.2342, 0.7881, 0.8902], ["O", 0.0286, 0.6898, 0.929], ["O", 0.9304, 0.1859, 0.7743], ["N", 0.6407, 0.6571, 0.7671], ["Si", 0.1411, 0.6093, 0.5888], ["O", 0.8307, 0.6416, 0.4835], ["O", 0.748, 0.0843, 0.8142], ["N", 0.4333, 0.9807, 0.3664], ["Al", 0.3125, 0.8405, 0.778], ["O", 0.4331, 0.4192, 0.0259], ["O", 0.1156, 0.1403, 0.8387], ["Al", 0.8885, 0.7093, 0.972], ["O", 0.157, 0.9077, 0.2442], ["O", 0.8793, 0.4164, 0.0503], ["O", 0.0996, 0.3219, 0.4377], ["N", 0.463, 0.2264, 0.3929], ["Si", 0.1576, 0.8383, 0.5622], ["O", 0.0998, 0.6461, 0.7102], ["Si", 0.7402, 0.7332, 0.4214], ["Si", 0.3747, 0.8866, 0.46], ["N", 0.5127, 0.0215, 0.1162], ["O", 0.3657, 0.1868, 0.1854], ["N", 0.2181, 0.5643, 0.9652], ["N", 0.4942, 0.3689, 0.6199]]}, "structure_after_r2scan": {"lattice_angstrom": [[11.74, 0.399, 0.169], [0.399, 11.828, 0.087], [0.169, 0.087, 11.877]], "sites_fractional": [["Al", 0.8692, 0.5721, 0.3522], ["O", 0.6745, 0.1702, 0.2536], ["O", 0.2339, 0.9214, 0.4774], ["O", 0.9298, 0.9966, 0.961], ["Si", 0.6428, 0.3529, 0.5828], ["Al", 0.3493, 0.3645, 0.7472], ["O", 0.0463, 0.1147, 0.6046], ["Si", 0.7747, 0.4763, 0.017], ["Si", 0.9991, 0.3285, 0.0941], ["Si", 0.2213, 0.7966, 0.1912], ["Si", 0.4282, 0.1476, 0.0687], ["O", 0.6233, 0.712, 0.4772], ["O", 0.0793, 0.4987, 0.5655], ["O", 0.6619, 0.4281, 0.0732], ["O", 0.3115, 0.4047, 0.2684], ["Al", 0.8013, 0.1488, 0.7024], ["Si", 0.8637, 0.9522, 0.0705], ["O", 0.1491, 0.7539, 0.0899], ["Al", 0.4369, 0.9316, 0.2191], ["Si", 0.4597, 0.7124, 0.1146], ["N", 0.1329, 0.7134, 0.4841], ["Si", 0.1511, 0.4509, 0.9282], ["O", 0.4157, 0.5059, 0.8003], ["N", 0.3602, 0.8175, 0.1627], ["O", 0.5367, 0.0831, 0.7516], ["O", 0.1135, 0.3799, 0.0415], ["O", 0.7117, 0.2565, 0.6572], ["Si", 0.1655, 0.703, 0.9627], ["O", 0.2436, 0.374, 0.854], ["O", 0.0334, 0.4803, 0.8632], ["O", 0.2762, 0.586, 0.5645], ["O", 0.4006, 0.5272, 0.4026], ["O", 0.702, 0.4705, 0.6048], ["Si", 0.765, 0.5839, 0.7892], ["O", 0.929, 0.9747, 0.1824], ["O", 0.0838, 0.3102, 0.6755], ["O", 0.8485, 0.6768, 0.8457], ["N", 0.5874, 0.7814, 0.1187], ["O", 0.0014, 0.3291, 0.2293], ["Al", 0.4026, 0.265, 0.5428], ["Si", 0.4068, 0.0842, 0.7035], ["N", 0.4028, 0.1112, 0.5652], ["N", 0.5489, 0.2237, 0.0491], ["Si", 0.4795, 0.0831, 0.4442], ["Al", 0.973, 0.0155, 0.5334], ["Al", 0.7126, 0.9693, 0.541], ["O", 0.4474, 0.7646, 0.7721], ["Al", 0.0716, 0.6865, 0.3465], ["Al", 0.9888, 0.6038, 0.7957], ["Si", 0.0504, 0.1869, 0.7138], ["O", 0.9902, 0.0074, 0.3883], ["O", 0.7924, 0.6109, 0.0573], ["O", 0.4633, 0.8624, 0.5625], ["N", 0.3954, 0.7525, 0.4135], ["O", 0.0319, 0.8922, 0.5924], ["Al", 0.6074, 0.27, 0.3384], ["O", 0.6098, 0.904, 0.8861], ["O", 0.4765, 0.6162, 0.5951], ["Si", 0.0115, 0.9251, 0.2841], ["Al", 0.9796, 0.1271, 0.9193], ["O", 0.8736, 0.5466, 0.6997], ["N", 0.7665, 0.6767, 0.2936], ["O", 0.441, 0.6601, 0.993], ["O", 0.3532, 0.2085, 0.7617], ["Al", 0.3751, 0.5386, 0.9484], ["Al", 0.0175, 0.3952, 0.3546], ["O", 0.9796, 0.7951, 0.3046], ["Al", 0.2686, 0.1207, 0.8571], ["Al", 0.5914, 0.7982, 0.7736], ["N", 0.287, 0.3691, 0.5923], ["O", 0.0172, 0.5543, 0.3187], ["O", 0.7692, 0.864, 0.4532], ["O", 0.6613, 0.9064, 0.6841], ["Si", 0.422, 0.4884, 0.2714], ["O", 0.612, 0.0577, 0.4741], ["Si", 0.394, 0.2864, 0.2709], ["O", 0.2421, 0.8027, 0.6554], ["Al", 0.2868, 0.6564, 0.4207], ["Al", 0.7281, 0.7177, 0.1548], ["N", 0.516, 0.3698, 0.2349], ["Si", 0.5438, 0.3629, 0.0844], ["Si", 0.4926, 0.7301, 0.5147], ["O", 0.7257, 0.0001, 0.0733], ["O", 0.6645, 0.3291, 0.4492], ["Al", 0.6347, 0.1167, 0.1319], ["O", 0.9801, 0.2092, 0.0352], ["Al", 0.3985, 0.4873, 0.5539], ["Al", 0.8345, 0.5095, 0.562], ["O", 0.7599, 0.4813, 0.8825], ["Al", 0.6015, 0.9136, 0.0382], ["N", 0.3259, 0.9971, 0.7772], ["Al", 0.494, 0.6166, 0.7434], ["O", 0.3281, 0.1332, 0.9853], ["O", 0.8835, 0.4402, 0.4308], ["O", 0.8278, 0.0475, 0.5891], ["O", 0.8349, 0.8139, 0.0678], ["Si", 0.6414, 0.0017, 0.7869], ["O", 0.2139, 0.6861, 0.2841], ["O", 0.4518, 0.5999, 0.202], ["Si", 0.1451, 0.3701, 0.5663], ["O", 0.2295, 0.793, 0.8886], ["O", 0.0285, 0.6961, 0.9315], ["O", 0.9237, 0.1838, 0.7818], ["N", 0.641, 0.6524, 0.7661], ["Si", 0.1401, 0.6147, 0.5919], ["O", 0.8397, 0.6436, 0.4874], ["O", 0.7473, 0.0683, 0.814], ["N", 0.4278, 0.9814, 0.3622], ["Al", 0.3079, 0.845, 0.7754], ["O", 0.4378, 0.428, 0.0271], ["O", 0.1157, 0.1394, 0.8332], ["Al", 0.8897, 0.703, 0.9815], ["O", 0.1486, 0.9089, 0.2416], ["O", 0.8859, 0.4103, 0.0611], ["O", 0.1139, 0.3265, 0.444], ["N", 0.4548, 0.225, 0.3892], ["Si", 0.1557, 0.8402, 0.559], ["O", 0.0886, 0.6584, 0.7083], ["Si", 0.7466, 0.7368, 0.4241], ["Si", 0.3692, 0.8889, 0.4561], ["N", 0.5049, 0.0213, 0.1115], ["O", 0.3593, 0.1948, 0.1841], ["N", 0.2213, 0.5679, 0.961], ["N", 0.4964, 0.3661, 0.6093]]}, "run_times": ["r²SCAN and HSE06 on the channel's crystal in our DFT code (8 atoms): 8 s on 16 vCPUs (Intel Xeon).", "melt, quench and vibrations of the glass with PET-MAD, 6 runs (124 atoms): 2,225 to 3,241 s each on 4 vCPUs (AMD EPYC).", "r²SCAN relaxation of the glass in our DFT code, 6 runs (124 atoms): 115 to 308 s each on 16 vCPUs (AMD EPYC, Intel Xeon).", "levels of the glass in our DFT code, once with HSE06 and twice with dielectric-dependent PBE0, 6 runs (124 atoms): 202 to 381 s each on 16 vCPUs (AMD EPYC, Intel Xeon).", "melt and quench of the insulator on the channel with PET-MAD, 10 runs (293 atoms): 526 to 2,030 s each on 16 vCPUs (AMD EPYC, Intel Xeon).", "r²SCAN relaxation of the stack in our DFT code, 10 runs (389 atoms): 219 to 579 s each on 16 vCPUs (Intel Xeon)."]}